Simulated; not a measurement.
{"formula": "B0.967Cr0.033As", "space_group": "F-43m", "property": "random alloy", "of": {"alloy": "B1-xCrxAs", "x": 0.033}, "method": {"name": "r²SCAN on a special quasirandom cell of 60 atoms, at 0 K and without the entropy of mixing; the gap is HSE06's without spin–orbit coupling, from that cell's highest filled level to its lowest empty one", "program": "The DFT code, and icet 4.0 for the arrangement", "known_error": "In our tests on 44 magnetic insulators of 3d metals, HSE06 missed the measured gap, mostly an edge of absorption, by 0.7 eV on average, and was usually too wide."}, "notes": ["The gap is that of one small arrangement, whose outermost levels may lie on a few atoms, so it can differ in a larger cell.", "In our tests two codes' mixing energies differed by up to 1.3 meV per atom, which here would be 0.08 eV in the interaction parameter.", "The cell's spins were started in the ferromagnetic order that was found for CrAs. No other start was tried, so a lower state may exist, and a real alloy's spins may be disordered. The mixing energy is taken from each end member's own lowest state, which for BAs has no moments.", "Without a U, r²SCAN's gap in a compound with moments on an open d shell can be several times too narrow, or missing.", "HSE06 can hold up the moments of an open d shell, and open a false gap in a compound that is really a metal, or make a real gap far too wide.", "r²SCAN can choose the wrong magnetic order for an end member, or give one to a crystal that really has none.", "The cell holds a single Cr atom, so it shows an isolated impurity and no clusters.", "The distances are means over each shared site's 4 nearest atoms.", "r²SCAN puts the magnetic metals Cr, Fe and Co too low in energy beside many of their compounds, so one that has been made can seem unstable, most of all where that element is among its competing phases. In our tests, the formation energies of CoSb, Co₂P, Zr₂Co, HfCo₂, FeGe, FeSi and Cr₃Si lay about 0.1 to 0.2 eV per atom above measured ones, but those of Pt's alloys with Cr or Fe (CrPt₃, FePt, FePt₃ and Fe₃Pt) lay about as far below."], "values": {"band_gap_eV": 0.89, "mixing_energy_meV_per_atom": 42.5, "interaction_parameter_eV_per_shared_site": 2.64, "formation_energy_eV_per_atom": -0.058, "net_spin_moment_μB_per_atom": 0.05, "mean_sizes_of_spin_moments_in_atomic_spheres_μB": {"Cr": 2.59}, "density_g_per_cm3": 5.18, "volume_Å3_per_atom": 13.95, "volume_above_vegards_law_percent": 0.1, "mean_nearest_neighbour_distances_Å": {"B–As": 2.08, "Cr–As": 2.32}}, "structure": {"cell": {"a": 4.814}, "sites": [[{"B": 0.967, "Cr": 0.033}, "4a", 0, 0, 0], ["As", "4c", 0.25, 0.25, 0.25]], "relaxed_in": "r²SCAN", "starting_structure": "one between the relaxed BAs and CrAs, both begun in the structure of BAs, which is a measured one from the Crystallography Open Database"}, "ground_state": {"method": "r²SCAN", "program": "dft", "energy_above_hull_meV_per_atom": 74}, "notes_on_the_results": {"notes": ["Among measured and predicted phases the hull is of B6As (R-3m), As and CrAs2 (Pnnm), and lies 31 meV per atom below the end members in this structure, from which the mixing energy is taken.", "One atom has most of the cell's spin, so the net moment is an isolated impurity's, and tells of no order.", "The structure is the supercell's average, in BAs's symmetry, and the atoms lie up to 0.32 Å from its sites. A learned potential took the relaxation's first steps, and DFT finished it.", "The formation energy is relative to α-rhombohedral B, antiferromagnetic bcc Cr and black As (not its usual form)."]}, "run_times": {"this_property": ["r²SCAN single point, 2 runs (2 atoms): 2 s (7×7×7 k-mesh, spin-polarised) and 3 s (11×11×11 k-mesh) on 4 vCPUs (AMD EPYC).", "r²SCAN relaxation (2 atoms, 7×7×7 k-mesh, 4 steps): 3 s on 4 vCPUs (Intel Xeon 6975P-C).", "r²SCAN single point with band energies, 2 runs (2 atoms, 7×7×7 k-mesh): 2 s (bands at 8 k-points) and 5 s (bands at 73 k-points) on 4 vCPUs (AMD EPYC).", "The learned potential PET-OMat, first guess at the structure, which DFT may not use (2 atoms): 13 s on 4 vCPUs (AMD EPYC).", "r²SCAN single point, 11 runs (spin-polarised): from 6 s (2 atoms, 6×6×6 k-mesh) to 28 s (8 atoms, 432 k-points, light settings) on 4 vCPUs (Intel Xeon), summing to 2.0 min.", "r²SCAN single point, 2 runs (spin-polarised): 17 s (8 atoms, 675 k-points) and 3.0 min (60 atoms, 120 k-points) on 16 vCPUs.", "r²SCAN relaxation, 5 runs (spin-polarised): from 8 s (2 atoms, 9×9×9 k-mesh, 4 steps) to 21 s (2 atoms, 17×17×17 k-mesh, 4 steps) on 4 vCPUs (Intel Xeon), summing to 70 s.", "r²SCAN relaxation, 3 runs (spin-polarised): from 8 s (8 atoms, 256 k-points, 6 steps) to 15 min (60 atoms, 60 k-points, 7 steps) on 16 vCPUs, summing to 16 min.", "r²SCAN single point with band energies, 3 runs (2 atoms, 17×17×17 k-mesh, spin-polarised): from 14 s (bands at 177 k-points) to 23 s (bands at 23 k-points) on 4 vCPUs (Intel Xeon), summing to 58 s.", "r²SCAN single point with band energies, 3 runs (60 atoms, 120 k-points, spin-polarised): from 2.7 min (bands at 17 k-points) to 23 min (bands at 132 k-points) on 16 vCPUs, summing to 30 min.", "The learned potential PET-OMat, relaxations of the shaken end members, with the choice of their supercell (60 atoms): 36 s on 4 vCPUs (AMD EPYC).", "icet and the learned potential PET-OMat, search for a special quasirandom structure, and its relaxation to start DFT from (60 atoms): 18 s on 4 vCPUs (Intel Xeon).", "HSE06 single point with band energies (60 atoms, 8 k-points, bands at 3 k-points, spin-polarised): 4.4 min on 32 vCPUs (Intel Xeon).", "HSE06 single point (60 atoms, 8 k-points, spin-polarised): 3.3 min on 32 vCPUs (Intel Xeon).", "Together these used 17 vCPU-hours.", "Its runs, timed or not, include those on its pure end members."]}}